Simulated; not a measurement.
{"formula": "MgRu4Si3", "space_group": "P4/mmm", "property": "optical response and colour of a metal", "method": {"name": "r²SCAN", "program": "dft", "known_error": "In our tests on 21 metals, its reflectance near 633 nm missed the measured one by 4 percentage points in the median, but by 19 to 28 in copper, TiN and AuAl₂, and in an earlier test by 38 in VN."}, "notes": ["The spectrum is that of independent particles, without local fields or spin–orbit coupling. The free electrons' damping isn't calculated, but taken as 0.1 eV. The transitions between bands are smeared by 0.1 eV, and their lifetimes, which would smooth peaks and dips, are left out.", "A reflectance is a flat surface's at normal incidence, and the colour is that of its mirror reflection in daylight. They and ε are means over polarisations. The film is free-standing and has that mean ε, and the sunlight is AM1.5G. The sphere is far smaller than the wavelength, and a value for a range is a mean over photon energy. The dip is the lowest clear local minimum from 390 to 750 nm, and its place is only rough.", "The lowest plasmon is taken as the first energy at which ε₁ rises through zero with an ε₂ under 2, or under 5 if that zero is sharp. The strongest peak of energy loss can lie far higher."], "structure": {"cell": {"a": 4.145, "c": 5.912}, "sites": [["Mg", "1a", 0, 0, 0], ["Ru", "4i", 0, 0.5, 0.263], ["Si", "1b", 0, 0, 0.5], ["Si", "1c", 0.5, 0.5, 0], ["Si", "1d", 0.5, 0.5, 0.5]], "relaxed_in": "r²SCAN", "starting_structure": "a calculated one from the Alexandria database"}, "values": {"unscreened_plasma_energy_of_free_electrons_eV": 6.35, "least_unscreened_plasma_energy_over_polarisations_eV": 6.09, "polarisation_of_plasmon_and_onset": "none, as they are those of the mean ε", "lowest_plasmon_eV": 1.66, "interband_onset_eV": null, "width_of_clear_window_above_plasmon_eV": 0.0, "reflectance_percent": {"450 nm": 41, "550 nm": 34, "633 nm": 26, "650 nm": 24}, "permittivity_at_633_nm": {"ε1": 6.3, "ε2": 5.3}, "dip_in_reflectance": {"wavelength_nm": 710, "reflectance_percent": 20}, "interband_ε2": {"0.5 eV": 21, "0.75 eV": 6.1, "1 eV": 3.3, "1.25 eV": 2.4, "1.5 eV": 2.1, "2 eV": 5.1, "3 eV": 17, "5 eV": 7.8}, "colour_CIELAB": {"L*": 64, "a*": -3, "b*": -10, "C*": 11}, "sunlight_absorbed_by_an_opaque_piece_percent": 45, "daylight_through_a_10_nm_film_percent": 45, "width_of_hyperbolic_range_eV": 0.0, "absorption_of_a_small_sphere_in_water_um2_per_um3": {"400 to 700 nm": 9.8, "700 to 1350 nm": 15}, "mean_interband_ε2_from_800_to_2500_nm": 5.1}, "ground_state": {"method": "r²SCAN", "program": "dft", "energy_above_hull_meV_per_atom": 0, "magnetic_order": "none"}, "notes_on_the_results": {"notes": ["The free electrons' plasma energy is 6.35 eV (6.5 across c and 6.1 along c). With the transitions between bands, the lowest plasmon lies at 1.66 eV, where the mean ε₁ rises through zero and ε₂, with the free electrons' part, is 3.4. With such a loss a zero counts only if its width is under a fifth of its energy, and this one's width is 0.25 eV, which depends on the assumed damping. By axis, the lowest plasmons are: 1.67 eV across c and 1.64 eV along c.", "Up to 8 eV, the mean ε₂ of the transitions between bands has a local peak of 20 at 3.2 eV. It is already over 1 at 0.3 eV, the lowest energy that is looked at, so no onset is given. It is over 1 at the plasmon, so no clear window, in which it would stay under 1, opens there.", "Between 0.5 and 5 eV, a small sphere of it in water absorbs with its most prominent peak at 1.55 eV, where its cross-section for each volume is 51 μm² per μm³ and ε is −3.5 + 3.1i for the polarisation that absorbs most. The sphere's plasmon needs ε₁ near −3.5 and a small ε₂.", "From 3.27 eV to 3.32 eV, ε₁ is negative for one polarisation and positive for another. But to count as hyperbolic it has to be larger in size than ε₂ in both, and no such range is 0.05 eV wide. Within that stretch it comes nearest at 3.28 eV, where ε is 0.88 + 18i across c and −0.95 + 19i along c."]}, "run_times": {"this_property": ["r²SCAN single point with independent-particle optics (8 atoms, 576 k-points, 97 bands, k·p interpolation between the k-points): 69 s on 4 vCPUs (AMD EPYC)."]}}